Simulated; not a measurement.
{"title": "Selective deposition: binding and first reactions of HfCp₂Me₂ [bis(cyclopentadienyl)dimethylhafnium] on amorphous TiO₂ with 4.1 OH per nm²", "notation": "A star marks what is bound to the surface. Cp is cyclopentadienyl and Me is methyl.", "series": [{"series": "Selective deposition: HfCp₂Me₂ [bis(cyclopentadienyl)dimethylhafnium] on each surface", "what_changes": "the surface"}, {"series": "Selective deposition: each precursor on amorphous TiO₂ with 4.1 OH per nm²", "what_changes": "the precursor"}], "method": {"slab": "The slab is a free film of fixed area, which a learned potential quenched from the melt and r²SCAN+rVV10 relaxed. Its lower part is held, and its back is bare. r²SCAN+rVV10 chose the places of three split water molecules on top, and found none of the potential's annealed forms lower. For this record DFT relaxed all but the 47 held atoms of the slab's 117 (Ti₃₆H₆O₇₅), in a periodic cell of 13.00 by 13.00 Å at 120° (1.46 nm²) that is 32.5 Å high.", "dft": "Plane-wave PAW DFT, with a cutoff of 540 eV (around which the plane waves fade out), the Γ point alone, Gaussian smearing of 0.01 eV and a dipole correction. Each gas is one molecule in a box, at the same cutoff. Structures were converged on r²SCAN+rVV10's own forces, to 0.03 eV/Å unless a doubt says otherwise, by our optimiser, in which a learned potential only chooses the next point. Each energy is then a single point with a search for lower electronic states, magnetic ones included. The values in HSE06-D3(BJ), optB88-vdW, rev-vdW-DF2 and ωB97M-V are such single points on r²SCAN+rVV10's structures, and not those methods' own minima or saddles. ωB97M-V was run only where r²SCAN+rVV10 gives the slab a gap of over 1.2 eV in all the states concerned.", "search_for_poses": "Poses of the whole molecule were proposed by the learned potential PET-MAD-S 1.6.0 and another learned potential, from 240 starts and by brief heating. DFT relaxed 7 of the lowest. The bound state is the lowest that stayed whole, of those and of the reactions' own starts, and a lower one may exist.", "search_for_reactions": "The sorts of reaction were chosen by rule, from the molecule's groups and the face's sites. Each was searched with the potential PET-MAD (PET-MAD-S 1.6, learned from r²SCAN without spin), with D3(BJ) added, from many docked starts at a few sites of each kind and from the lowest poses, by climbing from half-made bonds and by driving them. A second search with a learned potential proposed further paths. DFT followed the likeliest paths of the likeliest sorts, going by their tops and by how firmly their products are held. A product is its own path's, and a lower one may lie at another site. A saddle has a negative curvature in DFT, and was followed down on both sides. No barrier was searched for between the gas, the bound state and a path's own start. A lower path, or another reaction altogether, may exist.", "warnings": "The optimiser's points go through the program's interface for dynamics, which can warn of a trajectory's energy whenever the search jumps to an unrelated structure. A real change of electronic state at a given structure shows against its single point, and is then listed as a doubt.", "states": "All of these are r²SCAN+rVV10's, unless a key names another method. An atom's number is its place in the cell, and a bonded neighbour is any atom within about 1.3 times the sum of the covalent radii, which at a saddle can be a mere contact. Energies count from the surface before the step, with any arriving gas far away. An imaginary wavenumber is from DFT's curvature along a direction that the optimiser's model gave, so its size is a lower limit. A slab's gap and edges are those of the whole thin slab at its k-points, surface states and underside included, so they aren't the material's own. Where a molecule has no bound empty level, its LUMO is a state of its box. The dipole is the whole cell's, and is positive where its positive end is on top. Lists of vibrations hold the other atoms still, and so can give a smaller imaginary one. Positions are those of the molecule and the atoms that hold it, with the vacuum along +z."}, "known_errors": ["This method's transition states missed our check against measurements: r²SCAN+rVV10 put 18 of 19, mostly of small molecules on silicon and metals, lower against the gas than experiments do, and was off by 0.38 eV on average (76% of their mean size, or 3.7 decades in a rate at 250 °C), and rev-vdW-DF2 by 0.30 eV (59%). A second check judged r²SCAN+rVV10's mean errors by pass marks that we fixed beforehand. Its measurements are mostly of small molecules, and its desorptions mostly of weakly bound ones, near 200 K. The 55 free-energy barriers to desorption from metals were 22% off, mostly too high, which passes, but is no better than guessing one value for all (rev-vdW-DF2 was 30% off, mostly too low, and misses). Without Au and Ag r²SCAN+rVV10's error is 32%, which would miss. The 31 on bare oxides and graphite were 18% off, which passes (rev-vdW-DF2 was 29% off, and misses). The 20 prefactors of desorption were 1.5 decades off, mostly too high, which only just passes, but is no better than guessing one value for all. The 16 free-energy barriers to a first reaction on metals were 26% off, mostly too low, which misses (rev-vdW-DF2 was 26% off, mostly too low, and misses). The 14 free-energy barriers to a layer's decomposition on metals were 51% off, mostly too high, which misses, and is no better than guessing one value for all (rev-vdW-DF2 was 50% off, and misses). The worst was four times too high, in a perfect layer that left its fragments no free site, and 3 more layers gave no value. The 10 chances that a precursor reacts at a collision were 4.2 decades off, too high in 8, which misses, and is no better than guessing one value for all (rev-vdW-DF2 was 4.0 decades off, too high in 8, and misses). About half of those references are our estimates from the dose that saturates a face, whereas the calculation is for its best site. The 12 chances that H₂ or CH₄ reacts at a collision with a metal were 1.6 decades off, too high in 12, which passes (rev-vdW-DF2 was 1.0 decades off, too high in 10, and passes). The 43 full layers' densities were 27% off, which misses. On metals the outcome was right for 42 of 43 molecules that react on heating, and 18 of 27 that leave whole, which misses. Another 5 of its slowest cases hadn't ended. No rate was checked for a precursor of Mo, Ru or Hf, on a native oxide, or for any precursor on a layer.", "In r²SCAN+rVV10, 39 bound states moved by 0.02 eV on average (1% of the binding), and by 0.2 eV at most. The tops of 34 fastest reactions moved by 0.11 eV (11% of the barrier): four were lower by 0.1 to 0.5 eV, and three were higher, the worst by 0.8 and 1.2 eV. Once a slower reaction's top fell by 0.5 eV, which made it the fastest. Both searches share their potentials and their rules for sites, so they can miss the same path.", "Outside the rates, energies are electronic ones, extrapolated to no smearing, with no zero-point, thermal or entropy terms and no spin–orbit coupling. They hold for this slab and coverage, and the slab's size wasn't varied for this case.", "The face is one ideal slab, without steps, defects or impurities other than any that its description names, and it carries one such molecule in each cell.", "These are calculated steps on ideal slabs, and no forecast of whether or where a film grows, even where the methods agree. A rule that we built on such steps called 22 of 50 published cases of selective deposition rightly (44%), where always saying “no selectivity” gets 25."], "binding": {"value": {"quantity": "adsorption energy, which is negative where it binds. With its sign turned it's the barrier to desorption, if none lies in the way of adsorption", "eV": {"r²SCAN+rVV10": -1.09, "HSE06-D3(BJ)": -1.37, "optB88-vdW": -1.25, "rev-vdW-DF2": -0.9, "ωB97M-V": -1.21}, "agreement": "The slab's 5 methods with dispersion agree on the sign, and span 0.47 eV, or 43% of r²SCAN+rVV10's value."}, "relaxed_poses_above_the_lowest_in_r²SCAN+rVV10_eV": "0.00 (it reacted), 0.23, 0.24, 0.24, 0.27, 0.33, 0.37. These are the relaxations' own energies, before any search for a lower magnetic state.", "held_by": "no bond or hydrogen bond, going by distances", "shortest_distances_Å": {"its C to the face's H": 2.31}, "states": {"the surface alone": {"bonded_neighbours_Å": {"H111": "O81 0.97"}, "bader_charges_e": {"H111": 0.61}, "gap_eV": {"r²SCAN+rVV10": 3.22, "HSE06-D3(BJ)": 4.4}, "band_edges_from_the_vacuum_eV": {"r²SCAN+rVV10": {"highest_filled": -7.81, "lowest_empty": -4.6}, "HSE06-D3(BJ)": {"highest_filled": -8.55, "lowest_empty": -4.15}}, "dipole_e_Å": 0.3}, "the free molecule": {"bonded_neighbours_Å": {"Hf118": "12 C at 2.24 to 2.53", "C139": "H140 1.10, H141 1.10, H142 1.10, Hf118 2.24", "H142": "C139 1.10"}, "bader_charges_e": {"Hf118": 2.17, "C139": -0.46, "H142": -0.03}, "homo_lumo_gap_eV": {"r²SCAN+rVV10": 4.42, "HSE06-D3(BJ)": 5.3}}, "the bound molecule": {"bonded_neighbours_Å": {"H111": "O81 0.97", "Hf118": "12 C at 2.24 to 2.54", "C139": "H141 1.10, H142 1.10, H140 1.10, Hf118 2.26", "H142": "C139 1.10"}, "bader_charges_e": {"H111": 0.61, "Hf118": 2.18, "C139": -0.48, "H142": -0.03, "sum over the atoms from the gas": 0.05}, "gap_eV": {"r²SCAN+rVV10": 1.85, "HSE06-D3(BJ)": 2.7}, "dipole_e_Å": 0.53}}, "vibrations": {"method": "r²SCAN+rVV10, harmonic, with imaginary wavenumbers written as negative", "moving_atoms": "C12H16Hf", "zero_point_energy_less_the_reactants_eV": 0.04, "wavenumbers_per_cm": [3243, 3235, 3231, 3227, 3220, 3216, 3210, 3208, 3207, 3200, 3070, 3055, 3049, 3048, 2977, 2961, 1471, 1470, 1466, 1465, 1462, 1458, 1449, 1434, 1397, 1392, 1391, 1389, 1288, 1286, 1166, 1150, 1148, 1124, 1095, 1088, 1086, 1081, 1041, 1039, 1034, 1033, 939, 922, 918, 915, 864, 862, 861, 859, 844, 835, 826, 825, 821, 813, 645, 635, 629, 626, 623, 613, 539, 480, 475, 446, 346, 306, 296, 290, 277, 262, 257, 243, 223, 202, 173, 139, 134, 84, 72, 66, 56, 40, 36, 29, 21]}, "positions_Å": "O81 -0.70 22.39 15.61; H111 0.17 22.12 15.96; Hf118 2.85 23.51 18.26; C119 1.06 23.11 19.99; C120 1.46 24.46 20.10; C121 1.05 25.14 18.92; C122 0.42 24.20 18.08; C123 0.43 22.94 18.75; H124 1.23 22.34 20.73; H125 1.98 24.91 20.94; H126 1.20 26.18 18.70; H127 0.01 24.40 17.10; H128 0.02 22.02 18.37; C129 3.71 25.56 17.19; C130 4.24 25.56 18.50; C131 5.16 24.48 18.59; C132 5.18 23.82 17.34; C133 4.30 24.50 16.47; H134 2.99 26.27 16.80; H135 4.00 26.25 19.29; H136 5.71 24.19 19.47; H137 5.74 22.92 17.11; H138 4.08 24.23 15.45; C139 2.41 22.19 16.49; H140 1.77 21.34 16.73; H141 3.30 21.79 15.99; H142 1.91 22.82 15.74; C143 3.77 21.91 19.54; H144 3.92 22.22 20.58; H145 4.75 21.59 19.18; H146 3.12 21.04 19.58"}, "reactions": [{"sort": "exchange of its Me with the face's O–H", "equation": "O–H* + HfCp₂Me₂ → O–Hf(C₅H₅)₂Me* + CH₄", "reacting_bonds": {"where_the_path's_search_began": "at an OH bonded to one Ti, with that group's own hydrogen", "bonds_to_form": ["H116–C143", "Hf118–O115"], "bonds_to_break": ["O115–H116", "Hf118–C143"]}, "outcome": "One saddle was found on the path.", "values": [{"quantity": "barrier, from the bound molecule to the highest saddle", "eV": {"r²SCAN+rVV10": 0.32, "HSE06-D3(BJ)": 0.41, "optB88-vdW": 0.29, "rev-vdW-DF2": 0.26, "ωB97M-V": 0.48}, "agreement": "The slab's 5 methods with dispersion span 0.22 eV, or 69% of r²SCAN+rVV10's value."}, {"quantity": "energy of the highest saddle, from the reactants apart", "eV": {"r²SCAN+rVV10": -0.77, "HSE06-D3(BJ)": -0.96, "optB88-vdW": -0.96, "rev-vdW-DF2": -0.65, "ωB97M-V": -0.72}, "agreement": "The slab's 5 methods with dispersion agree on the sign, and span 0.31 eV, or 40% of r²SCAN+rVV10's value."}, {"quantity": "reaction energy with all the products on the surface, from the reactants apart", "eV": {"r²SCAN+rVV10": -3.1, "HSE06-D3(BJ)": -3.35, "optB88-vdW": -3.32, "rev-vdW-DF2": -2.91, "ωB97M-V": -3.15}, "agreement": "The slab's 5 methods with dispersion agree on the sign, and span 0.44 eV, or 14% of r²SCAN+rVV10's value."}, {"quantity": "reaction energy with the by-product in the gas, from the reactants apart", "eV": {"r²SCAN+rVV10": -2.82, "HSE06-D3(BJ)": -3.04, "optB88-vdW": -3.0, "rev-vdW-DF2": -2.69, "ωB97M-V": -2.85}, "agreement": "The slab's 5 methods with dispersion agree on the sign, and span 0.35 eV, or 12% of r²SCAN+rVV10's value."}, {"quantity": "desorption energy of the by-product, which includes the surface's relaxation afterwards, with no barrier searched for", "eV": {"r²SCAN+rVV10": 0.27, "HSE06-D3(BJ)": 0.31, "optB88-vdW": 0.32, "rev-vdW-DF2": 0.22, "ωB97M-V": 0.29}, "agreement": "The slab's 5 methods with dispersion agree on the sign, and span 0.10 eV, or 37% of r²SCAN+rVV10's value."}], "states": [{"state": "the path's start", "is": "a minimum", "energy_eV": -1.09, "lengths_Å": {"H116–C143": 2.02, "Hf118–O115": 3.65, "O115–H116": 0.97, "Hf118–C143": 2.26}, "bonded_neighbours_Å": {"O115": "H116 0.97, Ti100 1.77", "H116": "O115 0.97", "Hf118": "12 C at 2.25 to 2.55", "C143": "H145 1.09, H146 1.09, H144 1.11, Hf118 2.26"}, "bader_charges_e": {"O115": -1.18, "H116": 0.63, "Hf118": 2.17, "C143": -0.52, "sum over the atoms from the gas": 0.09}, "gap_eV": {"r²SCAN+rVV10": 2.05, "HSE06-D3(BJ)": 2.91}, "dipole_e_Å": 0.5}, {"state": "the saddle", "is": "a saddle", "energy_eV": -0.77, "lengths_Å": {"H116–C143": 1.35, "Hf118–O115": 3.2, "O115–H116": 1.26, "Hf118–C143": 2.38}, "angles_deg": {"O115–H116–C143": 163, "Hf118–C143–H116": 72, "H116–O115–Hf118": 39, "C143–Hf118–O115": 53}, "imaginary_wavenumber_per_cm": 1016, "bonded_neighbours_Å": {"O115": "Ti100 1.71", "H116": "C143 1.35", "Hf118": "H144 2.22, 12 C at 2.26 to 2.52", "C143": "H145 1.09, H146 1.09, H144 1.11, H116 1.35, Hf118 2.38"}, "bader_charges_e": {"O115": -1.08, "H116": 0.44, "Hf118": 2.18, "C143": -0.46}, "gap_eV": {"r²SCAN+rVV10": 2.65, "HSE06-D3(BJ)": 3.52}, "dipole_e_Å": 0.95, "other_bonds_since_the_reactants": "Hf118–H144 formed"}, {"state": "the path's end", "is": "a minimum", "energy_eV": -3.1, "lengths_Å": {"H116–C143": 1.09, "Hf118–O115": 1.99, "O115–H116": 3.99, "Hf118–C143": 5.54}, "bonded_neighbours_Å": {"O115": "Ti100 1.77, Hf118 1.99", "H116": "C143 1.09", "Hf118": "O115 1.99, 11 C at 2.24 to 2.54", "C143": "H146 1.09, H145 1.09, H116 1.09, H144 1.09"}, "bader_charges_e": {"O115": -1.16, "H116": 0.01, "Hf118": 2.27, "C143": -0.01}, "gap_eV": {"r²SCAN+rVV10": 1.9, "HSE06-D3(BJ)": 2.77}, "dipole_e_Å": 0.63}, {"state": "the surface after the step", "is": "a minimum", "lengths_Å": {"Hf118–O115": 1.99}, "bonded_neighbours_Å": {"O115": "Ti100 1.76, Hf118 1.99", "Hf118": "O115 1.99, 11 C at 2.24 to 2.54"}, "bader_charges_e": {"O115": -1.16, "Hf118": 2.27}, "gap_eV": {"r²SCAN+rVV10": 1.89, "HSE06-D3(BJ)": 2.76}, "band_edges_from_the_vacuum_eV": {"r²SCAN+rVV10": {"highest_filled": -6.11, "lowest_empty": -4.22}, "HSE06-D3(BJ)": {"highest_filled": -6.54, "lowest_empty": -3.78}}, "dipole_e_Å": 0.6}, {"state": "the leaving gas", "is": "a molecule of CH₄", "lengths_Å": {"H116–C143": 1.09}, "bonded_neighbours_Å": {"H116": "C143 1.09", "C143": "H145 1.09, H146 1.09, H116 1.09, H144 1.09"}, "bader_charges_e": {"H116": 0.0, "C143": 0.02}, "homo_lumo_gap_eV": {"r²SCAN+rVV10": 9.73, "HSE06-D3(BJ)": 10.18}}], "vibrations_at_its_top": {"method": "r²SCAN+rVV10, harmonic, with imaginary wavenumbers written as negative", "moving_atoms": "C12H17HfO", "zero_point_energy_less_the_reactants_eV": -0.01, "wavenumbers_per_cm": [3252, 3241, 3240, 3234, 3228, 3222, 3215, 3215, 3214, 3209, 3130, 3071, 3068, 3065, 2987, 2880, 1484, 1482, 1470, 1467, 1462, 1462, 1460, 1444, 1442, 1395, 1393, 1390, 1385, 1298, 1284, 1282, 1186, 1166, 1150, 1147, 1091, 1087, 1084, 1081, 1040, 1037, 1034, 1030, 949, 939, 933, 928, 875, 867, 864, 862, 858, 855, 848, 843, 838, 835, 827, 743, 677, 635, 631, 625, 620, 593, 550, 465, 407, 334, 332, 322, 312, 303, 279, 270, 267, 240, 230, 194, 166, 165, 148, 139, 98, 83, 74, 59, 48, 41, 25, 24, -1010]}, "positions_Å": {"the saddle": "Ti100 -0.37 8.36 15.47; O115 -0.81 9.24 16.88; H116 -1.22 9.55 18.03; Hf118 -2.70 11.34 18.38; C119 -1.32 12.62 16.82; C120 -2.24 13.55 17.36; C121 -1.95 13.71 18.73; C122 -0.85 12.87 19.04; C123 -0.45 12.22 17.86; H124 -1.29 12.30 15.79; H125 -3.01 14.07 16.81; H126 -2.48 14.34 19.43; H127 -0.40 12.75 20.02; H128 0.35 11.50 17.76; C129 -4.50 11.50 16.71; C130 -3.66 10.42 16.32; C131 -3.81 9.38 17.27; C132 -4.71 9.82 18.26; C133 -5.15 11.12 17.91; H134 -4.64 12.42 16.17; H135 -3.01 10.38 15.45; H136 -3.29 8.44 17.24; H137 -5.02 9.26 19.13; H138 -5.83 11.73 18.48; C139 -3.65 11.94 20.34; H140 -2.90 12.25 21.08; H141 -4.24 11.13 20.78; H142 -4.33 12.79 20.22; C143 -1.43 9.58 19.37; H144 -2.03 10.13 20.12; H145 -0.40 9.68 19.70; H146 -1.75 8.54 19.48", "the surface after the step": "Ti100 -0.45 8.36 15.40; O115 -1.02 9.33 16.76; Hf118 -1.99 10.47 18.08; C119 -0.22 12.15 18.53; C120 -1.22 12.40 19.51; C121 -1.27 11.28 20.37; C122 -0.28 10.36 19.95; C123 0.38 10.90 18.83; H124 0.06 12.83 17.74; H125 -1.83 13.28 19.57; H126 -1.94 11.15 21.20; H127 -0.08 9.40 20.40; H128 1.17 10.43 18.27; C129 -3.13 12.31 16.81; C130 -3.20 11.15 16.01; C131 -4.04 10.22 16.66; C132 -4.49 10.81 17.87; C133 -3.93 12.10 17.96; H134 -2.57 13.21 16.57; H135 -2.65 10.97 15.10; H136 -4.23 9.20 16.36; H137 -5.13 10.34 18.60; H138 -4.10 12.81 18.76; C139 -2.83 8.78 19.28; H140 -2.02 8.13 19.62; H141 -3.50 8.17 18.66; H142 -3.39 9.07 20.18"}}, {"sort": "scission of its Hf–Me bond", "equation": "HfCp₂Me₂ → Hf(C₅H₅)₂Me* + Me*", "reacting_bonds": {"where_the_path's_search_began": "with the molecule's Hf brought to an OH bonded to one Ti, and its C to a Ti atom bonded to five O", "bonds_to_form": ["Hf118–O115", "C139–Ti28"], "bonds_to_break": ["Hf118–C139"]}, "outcome": "One saddle was found on the path.", "doubts": ["Some of these results are doubtful; see the notes after them."], "values": [{"quantity": "barrier, from the bound molecule to the highest saddle", "eV": {"r²SCAN+rVV10": 0.53, "HSE06-D3(BJ)": 0.69, "optB88-vdW": 0.65, "rev-vdW-DF2": 0.53}, "agreement": "The slab's 4 methods with dispersion span 0.16 eV, or 30% of r²SCAN+rVV10's value."}, {"quantity": "energy of the highest saddle, from the reactants apart", "eV": {"r²SCAN+rVV10": -0.57, "HSE06-D3(BJ)": -0.68, "optB88-vdW": -0.6, "rev-vdW-DF2": -0.37}, "agreement": "The slab's 4 methods with dispersion agree on the sign, and span 0.31 eV, or 54% of r²SCAN+rVV10's value."}, {"quantity": "reaction energy with all the products on the surface, from the reactants apart", "eV": {"r²SCAN+rVV10": -1.45, "HSE06-D3(BJ)": -1.76, "optB88-vdW": -1.65, "rev-vdW-DF2": -1.3}, "agreement": "The slab's 4 methods with dispersion agree on the sign, and span 0.46 eV, or 32% of r²SCAN+rVV10's value."}], "states": [{"state": "the saddle", "is": "a saddle", "energy_eV": -0.57, "lengths_Å": {"Hf118–O115": 2.27, "C139–Ti28": 2.32, "Hf118–C139": 2.51}, "angles_deg": {"C139–Hf118–O115": 69, "Hf118–C139–Ti28": 143}, "imaginary_wavenumber_per_cm": 207, "bonded_neighbours_Å": {"Ti28": "O89 1.80, O38 1.82, O14 2.08, O102 2.09, O112 2.10, C139 2.32", "O115": "H116 0.97, Ti100 1.93, Hf118 2.27", "Hf118": "O115 2.27, 12 C at 2.35 to 2.56", "C139": "H142 1.08, H140 1.08, H141 1.08, Ti28 2.32, Hf118 2.51"}, "bader_charges_e": {"Ti28": 2.29, "O115": -1.25, "Hf118": 2.21, "C139": -0.53, "sum over the atoms from the gas": 0.25}, "gap_eV": {"r²SCAN+rVV10": 1.44, "HSE06-D3(BJ)": 2.32}, "dipole_e_Å": 0.86}, {"state": "the path's end", "is": "a minimum", "energy_eV": -1.45, "lengths_Å": {"Hf118–O115": 2.07, "C139–Ti28": 2.08, "Hf118–C139": 4.59}, "bonded_neighbours_Å": {"Ti28": "O38 1.80, O89 1.86, O102 2.04, O112 2.05, C139 2.08", "O115": "H116 0.97, Hf118 2.07, Ti100 2.11", "Hf118": "O115 2.07, 11 C at 2.24 to 2.54", "C139": "H140 1.09, H142 1.09, H141 1.09, Ti28 2.08"}, "bader_charges_e": {"Ti28": 2.23, "O115": -1.26, "Hf118": 2.26, "C139": -0.39, "sum over the atoms from the gas": 0.4}, "gap_eV": {"r²SCAN+rVV10": 2.58, "HSE06-D3(BJ)": 3.47}, "dipole_e_Å": 1.05, "other_bonds_since_the_reactants": "O14–Ti28 parted"}], "notes_on_the_results": {"doubts": ["Another proposed path, which might be lower, came to nothing in DFT. It reacted in another way first."]}}, {"sort": "exchange of its C₅H₅ with the face's O–H", "equation": "O–H* + HfCp₂Me₂ → O–Hf(C₅H₅)Me₂* + CpH", "reacting_bonds": {"where_the_path's_search_began": "at an OH bonded to one Ti, with that group's own hydrogen", "bonds_to_form": ["H116–C129", "Hf118–O115"], "bonds_to_break": ["O115–H116"], "bonds_free_to_break_or_stay": ["Hf118–C129", "Hf118–C130", "Hf118–C131", "Hf118–C132", "Hf118–C133"]}, "outcome": "Two saddles were found on the path. The product has a lower form, which a learned potential found and DFT relaxed, and the way to it wasn't calculated.", "values": [{"quantity": "barrier, from the bound molecule to the highest saddle", "eV": {"r²SCAN+rVV10": 1.16, "HSE06-D3(BJ)": 1.23, "optB88-vdW": 1.09, "rev-vdW-DF2": 1.1}, "agreement": "The slab's 4 methods with dispersion span 0.14 eV, or 12% of r²SCAN+rVV10's value."}, {"quantity": "energy of the highest saddle, from the reactants apart", "eV": {"r²SCAN+rVV10": 0.07, "HSE06-D3(BJ)": -0.13, "optB88-vdW": -0.16, "rev-vdW-DF2": 0.19}, "agreement": "The slab's 4 methods with dispersion disagree on the sign, and span 0.35 eV, about a value near zero."}, {"quantity": "reaction energy with all the products on the surface, from the reactants apart", "eV": {"r²SCAN+rVV10": -1.3, "HSE06-D3(BJ)": -1.63, "optB88-vdW": -1.63, "rev-vdW-DF2": -1.16}, "agreement": "The slab's 4 methods with dispersion agree on the sign, and span 0.47 eV, or 36% of r²SCAN+rVV10's value."}, {"quantity": "reaction energy with the by-product in the gas, from the reactants apart", "eV": {"r²SCAN+rVV10": -0.59, "HSE06-D3(BJ)": -0.84, "optB88-vdW": -0.86, "rev-vdW-DF2": -0.58}, "agreement": "The slab's 4 methods with dispersion agree on the sign, and span 0.28 eV, or 47% of r²SCAN+rVV10's value."}, {"quantity": "the same, with the product in its settled form", "eV": {"r²SCAN+rVV10": -0.7, "HSE06-D3(BJ)": -0.95, "optB88-vdW": -0.96, "rev-vdW-DF2": -0.68}, "agreement": "The slab's 4 methods with dispersion agree on the sign, and span 0.28 eV, or 40% of r²SCAN+rVV10's value."}, {"quantity": "desorption energy of the by-product, which includes the surface's relaxation afterwards, with no barrier searched for", "eV": {"r²SCAN+rVV10": 0.71, "HSE06-D3(BJ)": 0.79, "optB88-vdW": 0.77, "rev-vdW-DF2": 0.58}, "agreement": "The slab's 4 methods with dispersion agree on the sign, and span 0.21 eV, or 30% of r²SCAN+rVV10's value."}], "states": [{"state": "saddle 2", "is": "a saddle", "energy_eV": 0.07, "lengths_Å": {"H116–C129": 1.42, "Hf118–O115": 2.07, "O115–H116": 1.26, "Hf118–C129": 3.78, "Hf118–C130": 3.13, "Hf118–C131": 2.77, "Hf118–C132": 3.41, "Hf118–C133": 3.99}, "angles_deg": {"O115–H116–C129": 166, "Hf118–C129–H116": 35, "H116–O115–Hf118": 108, "C129–Hf118–O115": 43, "C130–Hf118–O115": 64, "C131–Hf118–O115": 76, "C132–Hf118–O115": 62, "C133–Hf118–O115": 44}, "imaginary_wavenumber_per_cm": 1158, "bonded_neighbours_Å": {"O115": "Ti100 1.85, Hf118 2.07", "H116": "none", "Hf118": "O115 2.07, 8 C at 2.22 to 2.77", "C129": "H134 1.08, C130 1.43, C133 1.44", "C130": "H135 1.08, C131 1.40, C129 1.43", "C131": "H136 1.08, C130 1.40, C132 1.43, Hf118 2.77", "C132": "H137 1.08, C133 1.38, C131 1.43", "C133": "H138 1.08, C132 1.38, C129 1.44"}, "bader_charges_e": {"O115": -1.21, "H116": 0.44, "Hf118": 2.31, "C129": -0.21, "C130": -0.09, "C131": -0.19, "C132": -0.04, "C133": -0.07}, "gap_eV": {"r²SCAN+rVV10": 1.07, "HSE06-D3(BJ)": 1.9}, "dipole_e_Å": 0.39}, {"state": "the path's end", "is": "a minimum", "energy_eV": -1.3, "lengths_Å": {"H116–C129": 1.1, "Hf118–O115": 1.95, "O115–H116": 2.74, "Hf118–C129": 4.65, "Hf118–C130": 4.37, "Hf118–C131": 4.68, "Hf118–C132": 5.13, "Hf118–C133": 5.1}, "bonded_neighbours_Å": {"O115": "Ti100 1.79, Hf118 1.95", "H116": "C129 1.10", "Hf118": "O115 1.95, C143 2.20, C139 2.20, C120 2.48, C121 2.50, C119 2.52, C122 2.53, C123 2.54", "C129": "H116 1.10, H134 1.10, C130 1.49, C133 1.50", "C130": "H135 1.08, C131 1.35, C129 1.49", "C131": "H136 1.08, C130 1.35, C132 1.46", "C132": "H137 1.08, C133 1.36, C131 1.46", "C133": "H138 1.08, C132 1.36, C129 1.50"}, "bader_charges_e": {"O115": -1.17, "H116": 0.03, "Hf118": 2.33, "C129": 0.02, "C130": -0.04, "C131": -0.02, "C132": -0.05, "C133": -0.1}, "gap_eV": {"r²SCAN+rVV10": 1.79, "HSE06-D3(BJ)": 2.68}, "dipole_e_Å": 0.67}, {"state": "the surface after the step", "is": "a minimum", "lengths_Å": {"Hf118–O115": 1.95}, "bonded_neighbours_Å": {"O115": "Ti100 1.79, Hf118 1.95", "Hf118": "O115 1.95, C139 2.20, C143 2.20, C120 2.48, C121 2.50, C119 2.51, C122 2.53, C123 2.54"}, "bader_charges_e": {"O115": -1.18, "Hf118": 2.33}, "gap_eV": {"r²SCAN+rVV10": 1.93, "HSE06-D3(BJ)": 2.93}, "band_edges_from_the_vacuum_eV": {"r²SCAN+rVV10": {"highest_filled": -6.3, "lowest_empty": -4.37}, "HSE06-D3(BJ)": {"highest_filled": -6.84, "lowest_empty": -3.92}}, "dipole_e_Å": 0.49}, {"state": "the settled product", "bonded_neighbours_Å": {"O115": "Ti100 1.80, Hf118 1.94", "Hf118": "O115 1.94, C139 2.21, C143 2.23, C120 2.48, C121 2.48, C119 2.51, C122 2.52, C123 2.54"}, "bader_charges_e": {"O115": -1.19, "Hf118": 2.34}, "gap_eV": {"r²SCAN+rVV10": 2.18, "HSE06-D3(BJ)": 3.18}, "dipole_e_Å": 0.6}]}], "rates": {"about": "Rates are by transition-state theory, from each named method's energies on r²SCAN+rVV10's structures, with a value for each temperature. The spread is the range of the methods' logarithms. rev-vdW-DF2 and optB88-vdW are close kin, so their agreement shows little. Gases are ideal, with their translation, rigid rotation, symmetry number and spin. Calculated vibrations are r²SCAN+rVV10's harmonic ones, of the whole molecule and of the surface's light atoms that it engages. A small imaginary one counts as real, and any under 50 cm⁻¹ is raised to that. Estimated vibrations come from a rule of ours, which turns a gas's rigid motions into soft vibrations and is fitted to calculated ones, so their prefactors are only typical ones. On 919 calculated states, most of them outside that fit, it misses the free energy's thermal part by 12% on average (about 13-fold in a rate at 280 °C), and by far more with bulky ligands, so it's shifted to match a like calculated state where there is one. Every site is taken to cover 0.2 nm², to match the calculated one, to ignore its neighbours and to trap each molecule that strikes it while it's empty. Desorption follows from that by detailed balance. “At once” marks a constant over kT/h, about 10¹³ s⁻¹, where this theory fails and no spread is given. A reaction's rate is how fast an unreacted site is converted for good, if that were its only reaction. A product can fall back until its by-product leaves, or until a further step uses it up, which is assumed to take a second. Only the time that a site spends unreacted is counted, so a rate can exceed that step's. The rate includes the wait for a molecule, so it can't exceed the collisions, and methods that all reach that limit may still differ on the barrier. Tunnelling, other conformers and a weakly bound molecule's free gliding are left out, so the spread isn't the whole error. These are single steps on an ideal face, and not rates of growth.", "celsius": [150, 250, 350, 450], "gas_pressure_Pa": 10, "log10_collisions_with_a_site_per_second": [4.1, 4.1, 4.1, 4.0], "the_whole_molecule": {"vibrations": "calculated", "entropy_of_adsorption_J_per_mol_K_at_250_C_and_1_bar": -196, "desorption": {"log10_prefactor_per_second_at_250_C": 18.1, "arrhenius_activation_energy_eV_at_250_C": {"r²SCAN+rVV10": 0.98, "rev-vdW-DF2": 0.79, "optB88-vdW": 1.13, "HSE06-D3(BJ)": 1.25, "ωB97M-V": 1.09}, "log10_rate_constant_per_second": {"r²SCAN+rVV10": [6.4, 8.7, 10.2, 11.2], "rev-vdW-DF2": [8.7, 10.5, 11.7, 12.6], "optB88-vdW": [4.6, 7.2, 8.9, 10.1], "HSE06-D3(BJ)": [3.2, 6.0, 8.0, 9.3], "ωB97M-V": [5.1, 7.6, 9.3, 10.4], "spread": [5.5, 4.5, 3.7, 3.3]}}, "log10_share_of_sites_taken_if_it_did_not_react": {"r²SCAN+rVV10": [-2.3, -4.6, -6.1, -7.2], "rev-vdW-DF2": [-4.6, -6.4, -7.7, -8.5], "optB88-vdW": [-0.6, -3.1, -4.8, -6.1], "HSE06-D3(BJ)": [0.0, -2.0, -3.9, -5.3], "ωB97M-V": [-1.0, -3.5, -5.2, -6.4], "spread": [4.6, 4.4, 3.8, 3.2]}}, "reactions": [{"equation": "O–H* + HfCp₂Me₂ → O–Hf(C₅H₅)₂Me* + CH₄", "vibrations": "calculated", "over_its_transition_state_from_the_bound_molecule": {"log10_prefactor_per_second_at_250_C": 11.8, "arrhenius_activation_energy_eV_at_250_C": {"r²SCAN+rVV10": 0.25, "rev-vdW-DF2": 0.18, "optB88-vdW": 0.21, "HSE06-D3(BJ)": 0.33, "ωB97M-V": 0.4}, "log10_rate_constant_per_second": {"r²SCAN+rVV10": [8.8, 9.4, 9.8, 10.1], "rev-vdW-DF2": [9.6, 10.1, 10.3, 10.5], "optB88-vdW": [9.3, 9.7, 10.1, 10.3], "HSE06-D3(BJ)": [7.9, 8.6, 9.1, 9.5], "ωB97M-V": [7.0, 7.9, 8.5, 9.0], "spread": [2.6, 2.2, 1.8, 1.5]}}, "log10_reverse_rate_constant_per_second": {"r²SCAN+rVV10": [-16.5, -11.5, -8.1, -5.6], "rev-vdW-DF2": [-15.8, -10.9, -7.6, -5.2], "optB88-vdW": [-16.9, -11.8, -8.4, -5.8], "HSE06-D3(BJ)": [-17.2, -12.1, -8.6, -6.0], "ωB97M-V": [-17.6, -12.4, -8.8, -6.3], "spread": [1.8, 1.5, 1.2, 1.1]}, "desorption_of_its_by_product": {"log10_prefactor_per_second_at_250_C": 13.0, "arrhenius_activation_energy_eV_at_250_C": {"r²SCAN+rVV10": 0.16, "rev-vdW-DF2": 0.12, "optB88-vdW": 0.21, "HSE06-D3(BJ)": 0.2, "ωB97M-V": 0.19}, "log10_rate_constant_per_second": {"r²SCAN+rVV10": [11.0, 11.4, 11.6, 11.8], "rev-vdW-DF2": [11.6, 11.8, 12.0, 12.1], "optB88-vdW": [10.4, 10.9, 11.2, 11.4], "HSE06-D3(BJ)": [10.5, 11.0, 11.3, 11.5], "ωB97M-V": [10.7, 11.2, 11.4, 11.6], "spread": [1.2, 0.9, 0.8, 0.7]}}, "log10_chance_that_a_colliding_molecule_reacts_before_it_leaves": {"r²SCAN+rVV10": [0.0, -0.1, -0.5, -1.2], "rev-vdW-DF2": [0.0, -0.6, -1.4, -2.0], "optB88-vdW": [0.0, 0.0, 0.0, -0.2], "HSE06-D3(BJ)": [0.0, 0.0, 0.0, -0.2], "ωB97M-V": [0.0, -0.2, -0.8, -1.5], "spread": [0.0, 0.6, 1.4, 1.8]}, "log10_rate_per_site_per_second_if_it_were_the_only_reaction": {"r²SCAN+rVV10": [4.1, 4.0, 3.5, 2.8], "rev-vdW-DF2": [4.1, 3.5, 2.7, 2.0], "optB88-vdW": [4.1, 4.1, 4.0, 3.8], "HSE06-D3(BJ)": [4.1, 4.1, 4.0, 3.8], "ωB97M-V": [4.1, 3.9, 3.2, 2.5], "spread": [0.0, 0.6, 1.3, 1.8]}}, {"equation": "HfCp₂Me₂ → Hf(C₅H₅)₂Me* + Me*", "note": "By r²SCAN+rVV10 at 150 °C its product mostly falls back, so its rate rests on the assumed further step, and would be higher if that is quicker.", "vibrations": "calculated and estimated", "over_its_transition_state_from_the_bound_molecule": {"log10_prefactor_per_second_at_250_C": 11.2, "log10_rate_constant_per_second": {"r²SCAN+rVV10": [4.4, 5.7, 6.6, 7.2], "rev-vdW-DF2": [4.3, 5.7, 6.5, 7.2], "optB88-vdW": [2.9, 4.5, 5.6, 6.4], "HSE06-D3(BJ)": [2.5, 4.1, 5.3, 6.1], "spread": [1.9, 1.6, 1.3, 1.1]}}, "log10_rate_per_site_per_second_if_it_were_the_only_reaction": {"r²SCAN+rVV10": [0.1, -3.0, -5.1, -6.6], "rev-vdW-DF2": [-1.8, -4.5, -6.4, -7.7], "optB88-vdW": [2.1, -1.0, -3.5, -5.2], "HSE06-D3(BJ)": [2.3, 0.0, -2.6, -4.4], "spread": [4.1, 4.5, 3.8, 3.3]}}, {"equation": "O–H* + HfCp₂Me₂ → O–Hf(C₅H₅)Me₂* + CpH", "vibrations": "calculated and estimated", "over_its_transition_state_from_the_bound_molecule": {"log10_prefactor_per_second_at_250_C": 11.8, "log10_rate_constant_per_second": {"r²SCAN+rVV10": [-1.1, 1.3, 3.0, 4.2], "rev-vdW-DF2": [-0.4, 2.0, 3.5, 4.7], "optB88-vdW": [-0.2, 2.1, 3.6, 4.7], "HSE06-D3(BJ)": [-2.0, 0.7, 2.4, 3.7], "spread": [1.8, 1.4, 1.2, 1.0]}}, "log10_rate_per_site_per_second_if_it_were_the_only_reaction": {"r²SCAN+rVV10": [-3.4, -3.2, -3.1, -3.0], "rev-vdW-DF2": [-4.9, -4.5, -4.1, -3.9], "optB88-vdW": [-0.8, -1.0, -1.2, -1.4], "HSE06-D3(BJ)": [-2.0, -1.3, -1.5, -1.6], "spread": [4.1, 3.5, 2.9, 2.5]}}]}, "notes_on_the_results": {"doubts": ["This is one patch of 1.5 nm² of one glass, whose sites differ from each other and from other patches'. It has a hollow about 5 Å deep. In r²SCAN+rVV10 its three water molecules gain 1.35, 1.05 and 0.44 eV in turn, so the last is too weakly bound to stay even in moist air, and the second would probably desorb in a hot, dry reactor."]}, "run_times": ["placing of the adsorbate's starts, by geometry alone: 7 s on 4 vCPUs (Intel Xeon).", "relaxations with a learned potential, and not DFT, 2 runs (146 atoms): 2 to 61 s each on one shared H100.", "anneals by molecular dynamics, and relaxations with a learned potential, and not DFT, 5 runs (135 to 146 atoms): 43 to 83 s each on one shared H100.", "search for poses with the learned potential PET-MAD-S 1.6.0 and D3 (146 atoms): 2,306 s on 16 vCPUs (AMD EPYC).", "r²SCAN+rVV10 relaxation, with the learned potential PET-MAD choosing the steps, 20 runs (117 to 146 atoms): 49 to 693 s each on 16 vCPUs (AMD EPYC, Intel Xeon).", "r²SCAN+rVV10 single point, with a search for lower electronic states, 28 runs (117 to 146 atoms): 99 to 582 s each on 16 vCPUs (AMD EPYC, Intel Xeon).", "r²SCAN+rVV10 relaxation of a molecule in the DFT code, with the learned potential PET-MAD choosing the steps (29 atoms): 43 s on 16 vCPUs (AMD EPYC).", "r²SCAN+rVV10 single point of a molecule in the DFT code, with a search for lower electronic states (29 atoms): 41 s on 16 vCPUs (AMD EPYC).", "search for the step's paths with the learned potential PET-MAD and D3(BJ), 3 runs (146 atoms): 4,109 to 9,695 s each on 32 vCPUs (AMD EPYC).", "first guesses at the step's saddles with the learned potential PET-MAD and D3(BJ), 3 runs (146 atoms): 423 to 510 s each on 16 vCPUs (AMD EPYC, Intel Xeon).", "searches for saddles and their ends with a learned potential, and not DFT, 9 runs (146 atoms): 47 to 342 s each on one shared H100.", "turning groups about their bonds, with no energies, 3 runs: 3 s each on 4 vCPUs (AMD EPYC).", "checks of the proposed structures with the learned potential PET-MAD and D3(BJ), 3 runs (146 atoms): 323 to 2,336 s each on 8 vCPUs (Intel Xeon).", "r²SCAN+rVV10 search for saddles and their ends in the DFT code, with the learned potential PET-MAD choosing the steps, 3 runs (146 atoms): 1,463 to 7,110 s each on 32 vCPUs (AMD EPYC, Intel Xeon).", "r²SCAN+rVV10 relaxation of a molecule in the DFT code, with the learned potential PET-MAD choosing the steps, 3 runs (5 to 11 atoms): 20 to 88 s each on 8 vCPUs (AMD EPYC, Intel Xeon).", "r²SCAN+rVV10 single point of a molecule in the DFT code, with a search for lower electronic states, 3 runs (5 to 11 atoms): 19 to 135 s each on 8 vCPUs (AMD EPYC, Intel Xeon).", "rev-vdW-DF2 single point of a molecule in the DFT code, with a search for lower electronic states (29 atoms): 24 s on 16 vCPUs (AMD EPYC).", "optB88-vdW single point of a molecule in the DFT code, with a search for lower electronic states (29 atoms): 30 s on 16 vCPUs (AMD EPYC).", "HSE06-D3(BJ) single point of a molecule in the DFT code, with a search for lower electronic states (29 atoms): 14 s on one H200.", "ωB97M-V single point of a molecule in the DFT code, with a search for lower electronic states (29 atoms): 17 s on one H200.", "rev-vdW-DF2 single point of a molecule in the DFT code, with a search for lower electronic states, 3 runs (5 to 11 atoms): 11 to 71 s each on 8 vCPUs (AMD EPYC, Intel Xeon).", "optB88-vdW single point of a molecule in the DFT code, with a search for lower electronic states, 3 runs (5 to 11 atoms): 11 to 73 s each on 8 vCPUs (AMD EPYC, Intel Xeon).", "HSE06-D3(BJ) single point of a molecule in the DFT code, with a search for lower electronic states, 3 runs (5 to 11 atoms): 11 to 92 s each on 8 vCPUs (AMD EPYC, Intel Xeon).", "ωB97M-V single point of a molecule in the DFT code, with a search for lower electronic states (5 atoms): 27 s on 8 vCPUs (AMD EPYC).", "rev-vdW-DF2 single point, with a search for lower electronic states, 4 runs (117 to 146 atoms): 51 to 105 s each on 16 vCPUs (AMD EPYC, Intel Xeon).", "optB88-vdW single point, with a search for lower electronic states, 4 runs (117 to 146 atoms): 52 to 111 s each on 16 vCPUs (AMD EPYC, Intel Xeon).", "HSE06-D3(BJ) single point, with a search for lower electronic states (117 atoms): 23 s on one H200.", "ωB97M-V single point, with a search for lower electronic states (117 atoms): 44 s on one H200.", "rev-vdW-DF2 single points on 4 structures in the DFT code, with a search for lower electronic states, 2 runs (146 atoms): 347 to 895 s each on 16 vCPUs (AMD EPYC, Intel Xeon).", "optB88-vdW single points on 4 structures in the DFT code, with a search for lower electronic states, 2 runs (146 atoms): 709 to 811 s each on 16 vCPUs (Intel Xeon).", "HSE06-D3(BJ) single points on 4 structures in the DFT code, with a search for lower electronic states, 2 runs (146 atoms): 2,344 to 2,688 s each on 16 vCPUs (AMD EPYC).", "ωB97M-V single points on 4 structures in the DFT code, with a search for lower electronic states (146 atoms): 7,780 s on 16 vCPUs (AMD EPYC).", "rev-vdW-DF2 single points on 3 structures in the DFT code, with a search for lower electronic states (146 atoms): 289 s on 16 vCPUs (AMD EPYC).", "optB88-vdW single points on 3 structures in the DFT code, with a search for lower electronic states (146 atoms): 334 s on 16 vCPUs (AMD EPYC).", "HSE06-D3(BJ) single points on 3 structures in the DFT code, with a search for lower electronic states (146 atoms): 1,663 s on 16 vCPUs (AMD EPYC).", "r²SCAN+rVV10 search for saddles and their ends in the DFT code, with the learned potential PET-MAD choosing the steps, 3 runs (146 atoms): 2,350 to 4,993 s each on 16 vCPUs (AMD EPYC, Intel Xeon).", "HSE06-D3(BJ) single point, with a search for lower electronic states, 3 runs (135 to 146 atoms): 481 to 1,016 s each on 16 vCPUs (AMD EPYC, Intel Xeon).", "ωB97M-V single point, with a search for lower electronic states, 3 runs (135 to 146 atoms): 1,898 to 2,287 s each on 16 vCPUs (AMD EPYC).", "rev-vdW-DF2 single points on 5 structures in the DFT code, with a search for lower electronic states (146 atoms): 334 s on 16 vCPUs (AMD EPYC).", "optB88-vdW single points on 5 structures in the DFT code, with a search for lower electronic states (146 atoms): 413 s on 16 vCPUs (AMD EPYC).", "HSE06-D3(BJ) single points on 5 structures in the DFT code, with a search for lower electronic states (146 atoms): 4,334 s on 16 vCPUs (AMD EPYC).", "r²SCAN+rVV10 force constants by finite differences in the DFT code, 24 runs (29 to 146 atoms): 159 to 3,034 s each on 16 vCPUs (AMD EPYC, Intel Xeon).", "r²SCAN+rVV10 force constants by finite differences in the DFT code (5 atoms): 340 s on 8 vCPUs (Intel Xeon)."]}